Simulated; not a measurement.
{"material": "amorphous Si₁O₁.₇₁N₀.₁₉ on GaN", "family": "amorphous insulators on GaN and silicon carbide", "design": {"channel": "GaN", "host": "Si", "guest": "Si", "share": 0.1, "nitrogen": 0.1}, "what": "one cell of amorphous Si₁O₁.₇₁N₀.₁₉", "formula": "N8O70Si41", "method": "Quenched from the melt with the learned potential PET-MAD, which also gave the vibrations, and relaxed with its cell in r²SCAN (our DFT code). The gap with vibrations is from one snapshot, so its difference from the gap at rest is noisy. A gap is at Γ. It passes over one filled level for every 20 anions, and up to as many empty ones that are spread over fewer than ten atoms. The optical permittivity is from r²SCAN in VASP.", "check_against_measurements": {"summary": "Barriers for holes were compared with 18 photoemission values from three groups, mostly of simple oxides on GaN. A change of insulator within one group's values was 0.63 eV off, against 1.03 eV for predicting no change, but among the metal oxides alone it was hardly better than predicting no change. Barriers for electrons failed the same check (1.6 eV off, no better than no change), and oxynitrides, the interface's own dipole and the other properties are unchecked.", "properties": {"barrier for holes": {"bar": "missed, with an error in a change of 0.63 eV, where 0.5 was allowed and predicting no change gives 1.03", "least_change_taken_as_resolved": "0.65 eV"}}, "failed": {"barrier for electrons": "an error in a change of 1.63 eV, against a bar of 0.50 and 1.60 for predicting no change"}}, "known_limit": "Against 12 measured cases on GaN and SiC, ten of this method's conduction edges were within about 0.8 eV, as often high as low. MgO's was about 3 eV too low, and that of an oxide of Al and Ti 1.5 eV too high. So a change in the barrier for electrons between insulators was no better than predicting none.", "caveats": ["By our own rule, a cell is partly crystallised if its cations' strongest Bragg peak is over half a perfect crystal's. Glassy ones have 0.15 to 0.4 of it, and some lie between.", "The hybrid's gaps of these glasses can miss those of real films by about 2 eV either way. Silica's is 9.9 eV against a measured 8.9 (Afanas'ev and Stesmans, 2000), and MgO's barriers on GaN are 2.3 eV for holes and 0.1 for electrons, against a measured 1.2 and 2.8 (Supardan and colleagues, 2019)."], "quench_ps": 13.8, "partly_crystallised": false, "density_g_cm3": 2.336, "optical_permittivity_zz": 2.277, "gap_ev": {"r2scan": 5.499, "hse06": 6.528, "dielectric_dependent_pbe0": 9.144, "dielectric_dependent_pbe0_with_vibrations": 8.95}, "cations": {"Si": {"anions_around": 3.976, "median_bond_angstrom": 1.626}}, "largest_force_left_ev_angstrom": 0.021, "structure_from_learned_potential": {"lattice_angstrom": [[11.935, 0.0, 0.0], [0.0, 11.935, 0.0], [0.0, 0.0, 11.935]], "sites_fractional": [["N", 0.6495, 0.2152, 0.0398], ["O", 0.4407, 0.889, 0.7829], ["N", 0.9076, 0.6949, 0.7936], ["O", 0.3008, 0.8352, 0.9431], ["O", 0.1924, 0.3558, 0.3608], ["O", 0.662, 0.3027, 0.4401], ["O", 0.1341, 0.0869, 0.8519], ["Si", 0.194, 0.3056, 0.4875], ["O", 0.5703, 0.365, 0.2519], ["O", 0.9168, 0.8838, 0.1116], ["O", 0.6317, 0.1667, 0.822], ["N", 0.2782, 0.5918, 0.6757], ["O", 0.2313, 0.2738, 0.9221], ["N", 0.5184, 0.8124, 0.1827], ["Si", 0.3803, 0.8282, 0.2177], ["O", 0.2884, 0.752, 0.1474], ["Si", 0.3966, 0.5862, 0.7357], ["Si", 0.8118, 0.5925, 0.8297], ["O", 0.1741, 0.4214, 0.7803], ["O", 0.8856, 0.6817, 0.5729], ["O", 0.8639, 0.2447, 0.1438], ["Si", 0.3685, 0.1479, 0.3899], ["Si", 0.6344, 0.7694, 0.4586], ["Si", 0.6801, 0.2614, 0.9072], ["Si", 0.0314, 0.9412, 0.1575], ["O", 0.6868, 0.1725, 0.2529], ["Si", 0.2524, 0.8598, 0.0677], ["O", 0.1967, 0.413, 0.5663], ["O", 0.6958, 0.8811, 0.0826], ["Si", 0.9931, 0.204, 0.1332], ["Si", 0.8972, 0.8406, 0.8036], ["Si", 0.0069, 0.5779, 0.2618], ["O", 0.159, 0.8453, 0.4781], ["O", 0.8103, 0.2845, 0.8786], ["O", 0.7113, 0.6851, 0.1477], ["O", 0.2286, 0.116, 0.0618], ["Si", 0.7867, 0.5831, 0.1007], ["O", 0.8978, 0.119, 0.558], ["O", 0.6073, 0.376, 0.8825], ["N", 0.7262, 0.2999, 0.6676], ["Si", 0.6424, 0.183, 0.6873], ["O", 0.8666, 0.3365, 0.5], ["Si", 0.633, 0.5817, 0.6408], ["N", 0.856, 0.8938, 0.6687], ["O", 0.0364, 0.6909, 0.3345], ["Si", 0.4255, 0.8929, 0.4435], ["O", 0.2424, 0.8684, 0.6973], ["O", 0.0633, 0.2925, 0.2055], ["O", 0.7519, 0.8291, 0.4743], ["Si", 0.5642, 0.8853, 0.0638], ["Si", 0.9799, 0.6626, 0.6713], ["O", 0.3586, 0.0559, 0.6629], ["Si", 0.751, 0.171, 0.1308], ["Si", 0.8445, 0.0401, 0.6578], ["O", 0.3845, 0.4231, 0.8583], ["O", 0.528, 0.5793, 0.1985], ["O", 0.5092, 0.5369, 0.6806], ["O", 0.3629, 0.8157, 0.3509], ["Si", 0.1759, 0.5002, 0.6675], ["O", 0.0835, 0.9912, 0.6477], ["O", 0.4893, 0.426, 0.0571], ["Si", 0.9495, 0.2465, 0.5632], ["Si", 0.3633, 0.9225, 0.6786], ["O", 0.9533, 0.8605, 0.4586], ["O", 0.0147, 0.0751, 0.1736], ["O", 0.4369, 0.1567, 0.1421], ["O", 0.5193, 0.1969, 0.6282], ["Si", 0.4828, 0.3666, 0.9371], ["Si", 0.157, 0.1688, 0.9589], ["O", 0.8013, 0.5926, 0.9653], ["O", 0.9053, 0.5894, 0.1696], ["O", 0.3257, 0.265, 0.7209], ["O", 0.4216, 0.672, 0.8355], ["O", 0.3891, 0.0202, 0.4283], ["Si", 0.576, 0.4594, 0.1566], ["O", 0.5243, 0.8063, 0.9625], ["Si", 0.0583, 0.8175, 0.3858], ["O", 0.9203, 0.0778, 0.7678], ["Si", 0.8619, 0.8145, 0.5472], ["O", 0.6077, 0.694, 0.5683], ["O", 0.8184, 0.8862, 0.907], ["Si", 0.2756, 0.3437, 0.8178], ["O", 0.5575, 0.8764, 0.4304], ["O", 0.711, 0.07, 0.6516], ["O", 0.9515, 0.2931, 0.6936], ["O", 0.4556, 0.2314, 0.9452], ["O", 0.697, 0.6132, 0.7573], ["Si", 0.8118, 0.9281, 0.0373], ["O", 0.6971, 0.4911, 0.5599], ["O", 0.0742, 0.8958, 0.2772], ["Si", 0.7365, 0.3613, 0.5366], ["O", 0.284, 0.1393, 0.2829], ["Si", 0.6049, 0.2574, 0.3255], ["O", 0.0744, 0.2418, 0.5108], ["O", 0.0646, 0.7648, 0.6545], ["N", 0.3124, 0.219, 0.5025], ["O", 0.8548, 0.4719, 0.781], ["O", 0.7084, 0.4718, 0.1212], ["O", 0.0187, 0.8968, 0.8354], ["O", 0.4916, 0.195, 0.3618], ["Si", 0.5968, 0.6949, 0.2197], ["Si", 0.3188, 0.0903, 0.1601], ["Si", 0.1372, 0.8688, 0.6128], ["Si", 0.3814, 0.1849, 0.6282], ["O", 0.4036, 0.8549, 0.5694], ["Si", 0.0441, 0.0175, 0.7777], ["O", 0.1242, 0.9012, 0.0651], ["N", 0.333, 0.9489, 0.152], ["Si", 0.4177, 0.7994, 0.8816], ["O", 0.1192, 0.5163, 0.2051], ["O", 0.9871, 0.4655, 0.3413], ["O", 0.8013, 0.06, 0.0682], ["Si", 0.0942, 0.4008, 0.2793], ["Si", 0.52, 0.1492, 0.036], ["O", 0.0477, 0.5482, 0.6587], ["O", 0.5346, 0.0138, 0.0235], ["Si", 0.8393, 0.339, 0.7559], ["O", 0.6305, 0.6898, 0.3503], ["O", 0.0362, 0.2084, 0.0046]]}, "structure_after_r2scan": {"lattice_angstrom": [[12.159, 0.223, -0.15], [0.223, 11.836, -0.505], [-0.15, -0.505, 11.801]], "sites_fractional": [["N", 0.6558, 0.1922, 0.0336], ["O", 0.4266, 0.9167, 0.7936], ["N", 0.9005, 0.7006, 0.7876], ["O", 0.292, 0.8247, 0.9317], ["O", 0.1732, 0.3614, 0.3949], ["O", 0.6599, 0.2925, 0.4581], ["O", 0.116, 0.0862, 0.8639], ["Si", 0.1816, 0.2895, 0.5061], ["O", 0.6172, 0.405, 0.2828], ["O", 0.9167, 0.8628, 0.0902], ["O", 0.6427, 0.1611, 0.8113], ["N", 0.2781, 0.5632, 0.6162], ["O", 0.2067, 0.2813, 0.9003], ["N", 0.5269, 0.8173, 0.1729], ["Si", 0.392, 0.8464, 0.2111], ["O", 0.3045, 0.7572, 0.146], ["Si", 0.3916, 0.5961, 0.6764], ["Si", 0.8116, 0.6002, 0.8301], ["O", 0.2095, 0.4762, 0.8093], ["O", 0.9094, 0.6735, 0.5618], ["O", 0.8563, 0.225, 0.1433], ["Si", 0.3832, 0.1783, 0.3877], ["Si", 0.6345, 0.7629, 0.4592], ["Si", 0.6823, 0.2536, 0.9114], ["Si", 0.0261, 0.9239, 0.1443], ["O", 0.6731, 0.1839, 0.2565], ["Si", 0.2553, 0.8533, 0.0622], ["O", 0.1662, 0.3701, 0.6194], ["O", 0.6977, 0.8332, 0.0461], ["Si", 0.9871, 0.1945, 0.1405], ["Si", 0.8839, 0.8477, 0.7953], ["Si", 0.003, 0.5658, 0.2589], ["O", 0.149, 0.839, 0.4726], ["O", 0.8067, 0.2899, 0.8878], ["O", 0.7207, 0.6804, 0.1797], ["O", 0.2383, 0.1379, 0.0569], ["Si", 0.7879, 0.5834, 0.1002], ["O", 0.8977, 0.1058, 0.5521], ["O", 0.596, 0.3629, 0.9007], ["N", 0.7256, 0.3033, 0.6738], ["Si", 0.6432, 0.186, 0.6788], ["O", 0.8686, 0.3252, 0.5068], ["Si", 0.6365, 0.5877, 0.6375], ["N", 0.8471, 0.888, 0.6551], ["O", 0.0383, 0.6864, 0.3212], ["Si", 0.4593, 0.9335, 0.4426], ["O", 0.2537, 0.876, 0.6757], ["O", 0.0431, 0.2667, 0.2463], ["O", 0.7629, 0.774, 0.4457], ["Si", 0.5684, 0.8626, 0.0454], ["Si", 0.9888, 0.666, 0.674], ["O", 0.3404, 0.089, 0.6889], ["Si", 0.7431, 0.1583, 0.1407], ["Si", 0.8381, 0.0357, 0.6457], ["O", 0.3775, 0.4165, 0.9263], ["O", 0.5338, 0.5818, 0.1663], ["O", 0.5115, 0.5414, 0.6483], ["O", 0.387, 0.8588, 0.3478], ["Si", 0.1801, 0.4973, 0.6765], ["O", 0.0754, 0.9856, 0.6541], ["O", 0.5073, 0.3761, 0.097], ["Si", 0.9496, 0.2318, 0.567], ["Si", 0.3594, 0.9537, 0.6822], ["O", 0.9449, 0.8586, 0.4508], ["O", 0.0109, 0.06, 0.1479], ["O", 0.4502, 0.1441, 0.1402], ["O", 0.5168, 0.1982, 0.6286], ["Si", 0.4821, 0.343, 0.9645], ["Si", 0.152, 0.1833, 0.9619], ["O", 0.7978, 0.6109, 0.9677], ["O", 0.9098, 0.5761, 0.1592], ["O", 0.3485, 0.3055, 0.7342], ["O", 0.403, 0.6956, 0.7734], ["O", 0.4521, 0.0626, 0.413], ["Si", 0.595, 0.458, 0.1625], ["O", 0.5083, 0.785, 0.9452], ["Si", 0.0503, 0.8162, 0.3767], ["O", 0.9054, 0.0776, 0.7649], ["Si", 0.8642, 0.7984, 0.5317], ["O", 0.6143, 0.7042, 0.5755], ["O", 0.8058, 0.906, 0.8957], ["Si", 0.2812, 0.3668, 0.8411], ["O", 0.5855, 0.8898, 0.4492], ["O", 0.7086, 0.0716, 0.626], ["O", 0.9478, 0.2822, 0.7023], ["O", 0.4584, 0.2063, 0.9426], ["O", 0.6928, 0.6164, 0.7622], ["Si", 0.802, 0.9094, 0.0342], ["O", 0.7102, 0.4944, 0.5607], ["O", 0.0591, 0.8933, 0.2717], ["Si", 0.7425, 0.3587, 0.5455], ["O", 0.2963, 0.1516, 0.2818], ["Si", 0.6043, 0.2834, 0.3332], ["O", 0.0699, 0.2155, 0.5093], ["O", 0.0775, 0.7623, 0.6619], ["N", 0.313, 0.2237, 0.5102], ["O", 0.8554, 0.4723, 0.7883], ["O", 0.7156, 0.4695, 0.1049], ["O", 0.003, 0.9006, 0.8349], ["O", 0.4758, 0.2622, 0.3515], ["Si", 0.5931, 0.696, 0.2171], ["Si", 0.3265, 0.0992, 0.1533], ["Si", 0.1368, 0.8648, 0.6105], ["Si", 0.3821, 0.2045, 0.6404], ["O", 0.4192, 0.9141, 0.5663], ["Si", 0.0289, 0.0182, 0.7822], ["O", 0.1253, 0.8785, 0.062], ["N", 0.332, 0.9554, 0.1394], ["Si", 0.4051, 0.8068, 0.8617], ["O", 0.1095, 0.4829, 0.2139], ["O", 0.9733, 0.4728, 0.3499], ["O", 0.7756, 0.0258, 0.112], ["Si", 0.0779, 0.3887, 0.303], ["Si", 0.5283, 0.1289, 0.0303], ["O", 0.0543, 0.5485, 0.6762], ["O", 0.5467, 0.9925, 0.0123], ["Si", 0.8375, 0.3367, 0.7663], ["O", 0.5842, 0.6875, 0.3524], ["O", 0.0404, 0.2295, 0.025]]}, "run_times": ["r²SCAN and HSE06 on the channel's crystal in our DFT code (4 atoms): 11 s on 16 vCPUs (Intel Xeon).", "melt, quench and vibrations of the glass with PET-MAD, 6 runs (119 atoms): 1,652 to 2,579 s each on 4 vCPUs (AMD EPYC).", "r²SCAN relaxation of the glass in our DFT code, 6 runs (119 atoms): 101 to 241 s each on 16 vCPUs (AMD EPYC, Intel Xeon).", "levels of the glass in our DFT code, once with HSE06 and twice with dielectric-dependent PBE0, 6 runs (119 atoms): 208 to 285 s each on 16 vCPUs (AMD EPYC).", "melt and quench of the insulator on the channel with PET-MAD, 10 runs (301 atoms): 789 to 1,526 s each on 16 vCPUs (AMD EPYC, Intel Xeon).", "r²SCAN relaxation of the stack in our DFT code, 10 runs (391 atoms): 359 to 948 s each on 16 vCPUs (AMD EPYC, Intel Xeon)."]}